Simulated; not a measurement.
{"formula": "Li4MoO5", "space_group": "P-1", "property": "electronic permittivity and Born charges", "method": {"name": "HSE06 perturbation theory, with the ions held, on the structure from r²SCAN", "program": "dft", "known_error": "In our tests of HSE06 on 19 crystals without moments, the electronic permittivity was typically 2% from the measured one, and at worst 35% too low."}, "notes": ["The indices and the reflectance, at normal incidence, hold well below the gap and above the vibrations, and the polarisability is by Clausius and Mossotti's relation. A single permittivity is a mean over directions, and the single index and the reflectance follow from the mean electronic permittivity. The principal indices are listed lowest first, and the birefringence is their spread.", "Tensors have x along a and y in the plane of a and b, and a Born tensor is that of the atom at its site's listed position, with a row for each direction of the field. An element's sites are numbered in the structure's order.", "The structure's stability wasn't tested in HSE06.", "The remaining notes are on the crystal's structure and ground state.", "A real form can lie above another if it is made at high pressure or temperature. DFT can also misrank two forms, as r²SCAN puts rutile above anatase, and hcp Co above bcc.", "In a wide-gap oxide of Ti, V, Nb, Ta, Mo or W, the gap in r²SCAN is typically 0 to 15% below the measured edge of absorption, by our tests."], "structure": {"cell": {"a": 5.045, "b": 5.111, "c": 7.652, "alpha": 107.93, "beta": 102.26, "gamma": 101.52}, "sites": [["Li", "1a", 0, 0, 0], ["Li", "1f", 0.5, 0, 0.5], ["Li", "2i", 0.0784, 0.1872, 0.703], ["Li", "2i", 0.1878, 0.3844, 0.3886], ["Li", "2i", 0.2809, 0.6046, 0.0986], ["Mo", "2i", 0.3979, 0.7678, 0.7824], ["O", "2i", 0.0755, 0.6069, 0.8447], ["O", "2i", 0.1696, 0.8125, 0.5753], ["O", "2i", 0.2759, 0.0129, 0.2479], ["O", "2i", 0.3688, 0.1782, 0.9595], ["O", "2i", 0.4504, 0.4259, 0.6614]], "relaxed_in": "r²SCAN", "starting_structure": "a measured one from the Crystallography Open Database"}, "values": {"electronic_permittivity": 3.82, "refractive_index": 1.95, "principal_refractive_indices": [1.879, 1.982, 1.997], "birefringence": 0.117, "reflectance_below_the_gap": 0.104, "electronic_polarisability_Å3_per_formula_unit": 10.2, "electronic_permittivity_tensor": [[3.89, 0.17, 0.01], [0.17, 3.61, 0.04], [0.01, 0.04, 3.95]], "born_charges_e": [{"site": "Li1", "mean": 0.98, "tensor": [[1.6, -0.3, 0.1], [0.02, 0.54, 0.15], [0.13, 0.21, 0.8]]}, {"site": "Li2", "mean": 1.25, "tensor": [[0.74, -0.12, -0.4], [-0.09, 1.54, -0.16], [-0.43, -0.18, 1.45]]}, {"site": "Li3", "mean": 1.33, "tensor": [[1.21, 0.05, 0.18], [0.09, 1.58, -0.1], [0.3, -0.24, 1.2]]}, {"site": "Li4", "mean": 1.04, "tensor": [[1.33, 0.01, 0], [-0.02, 0.48, 0.27], [0.01, 0.24, 1.3]]}, {"site": "Li5", "mean": 1.15, "tensor": [[1.06, 0.17, -0.04], [-0.05, 1.56, -0.26], [-0.1, -0.18, 0.83]]}, {"site": "Mo", "mean": 5.84, "tensor": [[6.04, 0.57, 0.04], [0.58, 5.12, 0.16], [-0.02, 0.24, 6.37]]}, {"site": "O1", "mean": -2.11, "tensor": [[-2.97, -1.09, 0.25], [-0.88, -1.9, 0.22], [0.24, 0.13, -1.46]]}, {"site": "O2", "mean": -2.09, "tensor": [[-1.83, 0.36, -0.78], [0.23, -1.58, 0.55], [-0.9, 0.73, -2.85]]}, {"site": "O3", "mean": -2.13, "tensor": [[-2.76, -0.99, 0.27], [-0.92, -2.09, 0.13], [0.27, 0.16, -1.55]]}, {"site": "O4", "mean": -2.18, "tensor": [[-1.6, 0.38, -0.31], [0.3, -1.84, -0.22], [-0.27, -0.25, -3.11]]}, {"site": "O5", "mean": -1.96, "tensor": [[-1.66, 0.73, 0.53], [0.7, -2.37, -0.74], [0.62, -0.85, -1.86]]}]}, "ground_state": {"method": "r²SCAN", "program": "dft", "energy_above_hull_meV_per_atom": 11, "magnetic_order": "none"}, "notes_on_the_results": {"notes": ["The remaining notes are on the crystal's structure and ground state.", "The crystal lies 11 meV per atom above another structure of this formula, one from OQMD in space group C2/c."]}, "run_times": {"this_property": ["HSE06 single point (20 atoms, 18 k-points): 12 s on 16 vCPUs (AMD EPYC).", "HSE06 DFPT permittivity and Born charges with their ground state (20 atoms, 18 k-points, further k-points of its own for the field's response): 42 s on 16 vCPUs (AMD EPYC).", "Together these used 14 vCPU-minutes."]}}